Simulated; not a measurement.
{"formula": "EuCd2I6", "space_group": "R-3m", "property": "effective masses", "method": {"name": "r²SCAN+rVV10 without spin–orbit coupling or phonons, as the bare bands' conductivity masses, averaged over each edge's carriers at 300 K", "program": "The DFT code and BoltzTraP2 26.3.1", "known_error": "We have no test on magnets or on bands as narrow as its holes', whose masses depend strongly on the functional, and whose real carriers often hop as small polarons."}, "notes": ["A carrier's mass is the harmonic mean over directions.", "The distance to the next band is the least at one k-point, among the states within 0.1 eV of the edge.", "A density-of-states mass is that of one band with both spins which would hold as many carriers.", "Spin–orbit coupling splits a degenerate valence top, and can make the holes' density-of-states mass lighter.", "The moments are held in their order, which a real crystal may have lost at 300 K. Another order, even of nearly the same energy, can halve or double a heavy mass.", "Values are capped at 50 mₑ. A heavier mass is only rough, and the interpolation's noise can make it far too light.", "r²SCAN+rVV10 puts europium's filled 4f states too high, so the holes here may be theirs where a real crystal's aren't.", "Coordinates of k are in the reciprocal axes of the conventional cell.", "The remaining notes are on the crystal's structure and ground state.", "r²SCAN can make the volume of a compound of divalent Eu 5% too small.", "r²SCAN puts europium's filled 4f states too high, so the real gap may be much wider than r²SCAN's.", "The ground state's two gaps alone don't show whether spin–orbit coupling has inverted the bands.", "With spin–orbit coupling a gap in r²SCAN+rVV10 is usually too narrow, unless the bands are inverted, so it needn't be nearer the real one than the gap without.", "r²SCAN+rVV10 can choose the wrong magnetic order, or give one to a crystal that really has none."], "caution": "Some of these results are doubtful; see the notes after them.", "structure": {"cell": {"a": 4.347, "c": 62.801}, "sites": [["Eu", "3a", 0, 0, 0], ["Cd", "6c", 0, 0, 0.4461], ["I", "6c", 0, 0, 0.0861], ["I", "6c", 0, 0, 0.1939], ["I", "6c", 0, 0, 0.302]], "relaxed_in": "r²SCAN+rVV10", "starting_structure": "a calculated one, made by putting other elements into a structure from the Materials Project or the Crystallography Open Database and relaxing it with the learned potential PET-OMat"}, "values": {"electron_mass_mₑ": 0.69, "electron_masses_by_direction_mₑ": {"in the ab plane": 0.53, "along c": 1.8}, "electron_density_of_states_mass_mₑ": 1.2, "effective_density_of_conduction_states_at_300_K_per_cm3": 3.2e+19, "conduction_bottom_at": "zone-boundary point k = (0.5, 0, 0.5)", "distance_to_the_next_conduction_band_of_its_spin_eV": 0.03, "distance_to_the_conduction_bottom_of_the_other_spin_eV": 0.04, "hole_mass_mₑ": 10, "hole_masses_by_direction_mₑ": {"in the ab plane": 6.8, "along c": "over 50"}, "hole_density_of_states_mass_mₑ": 6.0, "effective_density_of_valence_states_at_300_K_per_cm3": 3.7e+20, "valence_top_at": "Γ", "distance_to_the_next_valence_band_of_its_spin_eV": 0.0, "distance_to_the_valence_top_of_the_other_spin_eV": 2.51}, "ground_state": {"method": "r²SCAN+rVV10", "program": "dft", "energy_above_hull_meV_per_atom": 20, "magnetic_order": "ferromagnetic", "kind_of_order_is_decided_in_this_method": false}, "notes_on_the_results": {"notes": ["Spin–orbit coupling, which is left out, takes much of r²SCAN+rVV10's gap, so the real masses may be far from these, and even several times lighter.", "Holes, whose edge lies at Γ: 6.84 mₑ in the ab plane and over 20000 along c, with a harmonic mean of 10.3. Their density-of-states mass, that of one band with both spins which would hold as many carriers as all their valleys do, is 6.04 mₑ. Two bands of one spin meet at the edge, to within 5 meV. The other spin's edge lies about 2.51 eV lower.", "The gap of these bands, 0.36 eV, is well under HSE06's, 2.15, so their edges may be other states than the real ones, or have other shapes.", "The remaining notes are on the crystal's structure and ground state.", "The magnetic order is undecided, since the lowest states are too close to rank with confidence."]}, "run_times": {"this_property": ["r²SCAN+rVV10 single point with band energies, 7 runs (9 atoms, 200 k-points, spin-polarised): from 12 s (bands at 1 k-point) to 90 s (bands at 320 k-points) on 16 vCPUs (Intel Xeon), summing to 4.6 min.", "BoltzTraP2, band interpolation and Boltzmann transport (9 atoms, 12 bands, 338 irreducible k-points): 22 s on 4 vCPUs (AMD EPYC).", "Together these used 75 vCPU-minutes."]}}